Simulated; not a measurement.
{"formula": "Ag2CdSnTe3S", "space_group": "Cm", "property": "band gap", "method": {"name": "HSE06, without phonons or spin–orbit coupling, but for the values that name the coupling", "program": "dft", "known_error": "In our tests on 80 compounds of Cu or Ag, HSE06 missed the measured gap by 0.35 eV on average, and was usually too narrow."}, "notes": ["The change that spin–orbit coupling makes to the gap is from HSE06 made self-consistent with it.", "The remaining notes are on the crystal's structure and ground state.", "The ground state's two gaps alone don't show whether spin–orbit coupling has inverted the bands."], "structure": {"cell": {"a": 8.718, "b": 8.917, "c": 7.639, "beta": 124.2}, "sites": [["Ag", "4b", 0, 0.2223, 0], ["Cd", "2a", 0.4844, 0, 0.4593], ["Sn", "2a", 0.0101, 0, 0.4706], ["Te", "2a", 0.6242, 0, 0.2003], ["Te", "4b", 0.12, 0.2478, 0.7318], ["S", "2a", 0.1255, 0, 0.2416]], "relaxed_in": "r²SCAN+rVV10", "starting_structure": "a calculated one from the Open Quantum Materials Database"}, "values": {"band_gap_eV": 0.66, "gap_type": "direct", "valence_top_at": "Γ", "conduction_bottom_at": "Γ", "least_direct_gap_eV": 0.66, "band_gap_with_spin_orbit_eV": 0.53, "gap_type_with_spin_orbit": "indirect, but nearly direct", "least_direct_gap_with_spin_orbit_eV": 0.55}, "ground_state": {"method": "r²SCAN+rVV10", "program": "dft", "energy_above_hull_meV_per_atom": 53, "band_gap_eV": 0.23, "band_gap_with_spin_orbit_eV": 0.15, "magnetic_order": "none"}, "run_times": {"this_property": ["HSE06 single point with band energies, 6 runs (8 atoms): from 39 s (3×3×3 k-mesh, bands at 5 k-points) to 2.2 min (75 k-points, bands at 3 k-points) on 16 vCPUs (AMD EPYC), summing to 7.2 min.", "HSE06 single point, 3 runs (8 atoms): from 27 s (3×3×3 k-mesh) to 2.1 min (45 k-points) on 16 vCPUs, summing to 3.7 min.", "HSE06+SOC single point with band energies, 4 runs (8 atoms, 45 k-points): from 5.6 min (bands at 3 k-points) to 22 min (bands at 17 k-points) on 32 vCPUs, summing to 69 min.", "Together these used 40 vCPU-hours."]}}